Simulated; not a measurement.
{"formula": "C17H19ClO", "space_group": "P-1", "property": "spin–orbit splittings at the band edges", "method": {"name": "r²SCAN with spin–orbit coupling", "program": "dft", "known_error": "In our tests on 11 semiconductors with no atom heavier than tellurium, r²SCAN's split-off energies were typically 5% under the measured ones (in Carrier and Wei, arXiv:cond-mat/0403409), while its gaps are usually too narrow, and its spin splittings have had only one test against measurement (Sakano et al., arXiv:1205.3005)."}, "notes": ["The bands, and so the gap, were made self-consistent with spin–orbit coupling, with no atom moved.", "The crystal has an inversion, which with time reversal keeps every level twofold, so no band's spins are split.", "Coordinates of k are in the reciprocal axes of the conventional cell.", "The remaining notes are on the crystal's structure and ground state.", "In a crystal of molecules, the gap in r²SCAN+rVV10 was typically 35 to 45% narrower than by G₀W₀ in our tests."], "values": {"r²SCAN_gap_without_the_coupling_eV": 4.38, "r²SCAN_gap_with_the_coupling_eV": 4.38, "valence_top_at": "zone-boundary point k = (0, 0.5, 0)", "conduction_bottom_at": "Γ", "valence_spin_splitting_meV": 0, "valence_spin_splitting_coefficient_α_eV_Å": 0, "conduction_spin_splitting_meV": 0, "conduction_spin_splitting_coefficient_α_eV_Å": 0}, "structure": {"cell": {"a": 5.748, "b": 8.551, "c": 15.212, "alpha": 103.21, "beta": 97.66, "gamma": 105.65}, "sites": [["C", "2i", -0.0059, 0.2212, 0.2587], ["C", "2i", 0.0138, 0.5921, 0.1471], ["C", "2i", 0.033, 0.3407, 0.5388], ["C", "2i", 0.0678, 0.4614, 0.6218], ["C", "2i", 0.0745, 0.2051, 0.937], ["C", "2i", 0.0905, 0.5741, 0.8301], ["C", "2i", 0.0886, 0.3966, 0.2441], ["C", "2i", 0.0868, 0.0038, 0.3216], ["C", "2i", 0.1592, 0.0967, 0.709], ["C", "2i", 0.1304, 0.5293, 0.3356], ["C", "2i", 0.1623, 0.1614, 0.3058], ["C", "2i", 0.1808, 0.3716, 0.9168], ["C", "2i", 0.2002, 0.7735, 0.5029], ["C", "2i", 0.2522, 0.8798, 0.7709], ["C", "2i", 0.3283, 0.038, 0.7548], ["C", "2i", 0.3635, 0.6425, 0.378], ["C", "2i", 0.3983, 0.7645, 0.461], ["H", "2i", 0.018, 0.0986, 0.8752], ["H", "2i", 0.0802, 0.7971, 0.0284], ["H", "2i", 0.0813, 0.695, 0.2111], ["H", "2i", 0.1389, 0.6805, 0.8924], ["H", "2i", 0.1875, 0.3381, 0.5053], ["H", "2i", 0.174, 0.5897, 0.1158], ["H", "2i", 0.2161, 0.2203, 0.6972], ["H", "2i", 0.2503, 0.5507, 0.653], ["H", "2i", 0.2187, 0.9578, 0.3576], ["H", "2i", 0.2619, 0.5747, 0.8063], ["H", "2i", 0.2503, 0.4736, 0.9813], ["H", "2i", 0.2264, 0.8673, 0.5679], ["H", "2i", 0.2954, 0.3335, 0.159], ["H", "2i", 0.3389, 0.3677, 0.8843], ["H", "2i", 0.3537, 0.2398, 0.3299], ["H", "2i", 0.3875, 0.8367, 0.8069], ["H", "2i", 0.4187, 0.147, 0.5078], ["H", "2i", 0.5203, 0.1155, 0.7785], ["H", "2i", 0.4825, 0.3656, 0.6543], ["O", "2i", 0.3232, 0.4161, 0.218], ["Cl", "2i", 0.3037, 0.1608, 0.0138]], "relaxed_in": "r²SCAN+rVV10", "starting_structure": "a measured one from the Crystallography Open Database"}, "ground_state": {"method": "r²SCAN+rVV10", "program": "dft", "energy_above_hull_meV_per_atom": 140, "magnetic_order": "none"}, "notes_on_the_results": {"notes": ["Without the coupling, neither edge is a threefold level that lies clear of the other bands, so no split-off energy is given."]}, "run_times": {"this_property": ["r²SCAN single point, 2 runs (76 atoms): 9 s (16 k-points) and 25 s (80 k-points) on 16 vCPUs (AMD EPYC).", "r²SCAN single point with band energies, 3 runs (76 atoms, 16 k-points): from 13 s (bands at 15 k-points) to 29 s (bands at 81 k-points) on 16 vCPUs (AMD EPYC), summing to 71 s.", "r²SCAN+SOC single point with band energies (76 atoms, 16 k-points, with a search for the band edges over many further k-points): 27 s on 16 vCPUs (AMD EPYC).", "Together these used 35 vCPU-minutes."]}}